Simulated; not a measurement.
{"material": "amorphous BTaO₄ on monolayer WS₂", "family": "amorphous insulators on monolayer channels", "design": {"channel": "WS2", "host": "Ta", "guest": "B", "share": 0.5, "nitrogen": 0}, "what": "one periodic stack of amorphous BTaO₄ and monolayer WS₂, with two interfaces", "formula": "Ta20W12B20H8O84S24", "method": "A stack is periodic, with one perfect trigonal prismatic sheet of 12 formula units between the two faces of a film of the insulator. The film was melted and quenched alone by the learned potential PET-MAD, with every mass set to 25 u, and four hydrogens on each face, which extra anions balance (two H₂O in an oxide). Restraints kept it within 21 Å, the anions apart, and each hydrogen on an anion near its face. That potential, with D3's dispersion, laid the sheet on the film and set the stack's height. Then r²SCAN+rVV10 relaxed its atoms for up to about eight steps at Γ, and r²SCAN at one other k-point lined up the sheet and the film's middle by the potentials at their atoms. The insulator's edges are medians over 6 cells of the glass alone, which PET-MAD quenched and r²SCAN relaxed. They are from PBE0 with 1/ε∞ of exact exchange, in one snapshot of PET-MAD's zero-point and 300 K vibrations. The sheet is cut from the 2H crystal, as r²SCAN+rVV10 relaxes that. Its edges are the free sheet's in HSE06, each moved as spin–orbit coupling moves r²SCAN's. The code is our DFT code, but for the crystal, the spin–orbit shifts and the glass's ε∞, which are VASP's.", "check_against_measurements": {"summary": "This method failed its check, against 20 barriers for holes by photoemission on MoS₂ and WS₂ of one or more layers. A change of insulator was 1.31 eV off (root mean square), where 0.5 was allowed and predicting no change gives 1.28. The values were 1.0 eV off, and the worst, one each of TiO₂ and ZnO, 2.5 eV. Three changes of channel on silica were 0.95 eV off, against 0.57. Six conduction edges by internal photoemission were from 0.4 eV too low to 1.4 eV too high. These figures are from before hydrogen was tethered to the anions in the melt. The channel's gap, which the barrier for electrons subtracts, is unchecked, as are the density, the permittivity and the bonds.", "properties": {}}, "caveats": ["The barriers rest on the dipoles of the film's faces, which the potential and the assumed amount of hydrogen set, and the standard errors leave that out. The potential feels no long-range field, and nothing keeps a film unpolarised. So a stack's barriers are for the film's middle, between faces whose own can differ by 2 eV. An insulator that is grown on a sheet may meet it quite differently, and its screening of the sheet's gap isn't included.", "A stack has a gap if r²SCAN gives it over 0.3 eV at its one k-point. The others are averaged in, and the mean is unsound if they are the majority.", "By our own rule, a cell is partly crystallised if its cations' strongest Bragg peak is over half a perfect crystal's. Glassy ones have 0.15 to 0.4 of it, and some lie between.", "The hybrid's gaps of these glasses can miss those of real films by about 2 eV either way. Silica's is 9.9 eV against a measured 8.9 (Afanas'ev and Stesmans, 2000).", "The quick quench leaves defects in some films, such as molecules of water, or silicon with under four anions."], "this_stack": {"electron_barrier_ev": 1.207, "hole_barrier_ev": 3.224, "r2scan_gap_at_one_k_point_ev": 1.849}, "mean_of_all_stacks": {"electron_barrier_ev": 1.041, "hole_barrier_ev": 3.39, "percent_with_a_gap": 100.0}, "partly_crystallised": false, "strongest_bragg_peak_of_the_cations": 0.163, "closest_pair_across_without_hydrogen": {"atoms": "S–O", "angstrom": 2.93}, "hydrogens_on_no_anion": 0, "oxygens_with_two_or_more_hydrogens": 0, "quench_ps": 14.7, "structure_from_learned_potential": {"lattice_angstrom": [[10.97, 0.0, 0.0], [-5.485, 9.5, 0.0], [0.0, 0.0, 27.463]], "sites_fractional": [["W", 0.1653, 0.6584, 0.0543], ["S", 0.8326, 0.3265, 0.9989], ["S", 0.833, 0.3265, 0.1121], ["W", 0.3324, 0.9929, 0.0548], ["S", 0.999, 0.6588, 0.9977], ["S", 0.9996, 0.6593, 0.1114], ["W", 0.1666, 0.159, 0.0557], ["S", 0.8337, 0.8272, 0.9977], ["S", 0.8331, 0.826, 0.1115], ["W", 0.3321, 0.4918, 0.0544], ["S", 0.0014, 0.1591, 0.9991], ["S", 0.9985, 0.1588, 0.112], ["W", 0.4999, 0.8264, 0.0545], ["S", 0.1651, 0.4911, 0.9975], ["S", 0.1671, 0.4939, 0.1111], ["W", 0.4991, 0.326, 0.0552], ["S", 0.1657, 0.9932, 0.9981], ["S", 0.1653, 0.9912, 0.112], ["W", 0.667, 0.6596, 0.0543], ["S", 0.3319, 0.324, 0.9984], ["S", 0.3329, 0.3273, 0.1122], ["W", 0.8327, 0.9923, 0.055], ["S", 0.4992, 0.6592, 0.9976], ["S", 0.5, 0.6592, 0.1105], ["W", 0.6657, 0.1594, 0.0552], ["S", 0.3326, 0.8259, 0.9977], ["S", 0.3326, 0.8256, 0.1109], ["W", 0.8325, 0.4931, 0.055], ["S", 0.4994, 0.1597, 0.9983], ["S", 0.4991, 0.1594, 0.112], ["W", 0.9992, 0.8254, 0.0546], ["S", 0.6656, 0.4918, 0.9978], ["S", 0.666, 0.4935, 0.1118], ["W", 0.9997, 0.3261, 0.0552], ["S", 0.6671, 0.9938, 0.9981], ["S", 0.6656, 0.9924, 0.1118], ["B", 0.9219, 0.4909, 0.6508], ["O", 0.7585, 0.7024, 0.6093], ["O", 0.6279, 0.0946, 0.7261], ["Ta", 0.3783, 0.4046, 0.6459], ["Ta", 0.9886, 0.5469, 0.8102], ["O", 0.6698, 0.6382, 0.4437], ["Ta", 0.5109, 0.6374, 0.7498], ["B", 0.5183, 0.1928, 0.5532], ["O", 0.4147, 0.5289, 0.2566], ["O", 0.0228, 0.816, 0.4563], ["Ta", 0.1774, 0.5291, 0.6971], ["O", 0.6651, 0.7289, 0.6985], ["Ta", 0.6886, 0.5055, 0.5898], ["O", 0.3398, 0.9779, 0.3073], ["O", 0.471, 0.5489, 0.3543], ["O", 0.7799, 0.0907, 0.4316], ["Ta", 0.043, 0.1428, 0.6833], ["O", 0.4255, 0.4639, 0.71], ["O", 0.0863, 0.0771, 0.738], ["O", 0.8695, 0.3484, 0.3431], ["O", 0.3845, 0.6951, 0.2101], ["O", 0.724, 0.3381, 0.2648], ["O", 0.6543, 0.0757, 0.8213], ["O", 0.8645, 0.8387, 0.3653], ["O", 0.1461, 0.7461, 0.318], ["O", 0.9022, 0.2088, 0.91], ["O", 0.849, 0.3978, 0.6872], ["O", 0.4513, 0.1061, 0.6794], ["O", 0.2228, 0.3076, 0.7903], ["O", 0.1325, 0.3221, 0.2098], ["O", 0.6355, 0.8502, 0.3829], ["O", 0.0778, 0.7411, 0.8321], ["O", 0.1277, 0.0467, 0.4921], ["O", 0.2862, 0.5058, 0.639], ["O", 0.0888, 0.3307, 0.7056], ["B", 0.1994, 0.1909, 0.4919], ["Ta", 0.0944, 0.6323, 0.259], ["O", 0.1177, 0.2208, 0.8699], ["O", 0.5858, 0.3794, 0.3519], ["Ta", 0.0941, 0.1043, 0.8091], ["O", 0.3733, 0.2627, 0.294], ["O", 0.8428, 0.5908, 0.7921], ["O", 0.6524, 0.168, 0.6291], ["O", 0.8948, 0.4751, 0.8744], ["Ta", 0.4328, 0.1595, 0.3387], ["O", 0.4157, 0.0683, 0.7617], ["O", 0.6172, 0.33, 0.5519], ["Ta", 0.7339, 0.0297, 0.7653], ["B", 0.0222, 0.3372, 0.2246], ["O", 0.4808, 0.1404, 0.8447], ["O", 0.2668, 0.1003, 0.8148], ["Ta", 0.6559, 0.1133, 0.476], ["O", 0.8957, 0.9286, 0.4523], ["O", 0.3536, 0.8284, 0.3656], ["O", 0.3987, 0.5875, 0.8086], ["O", 0.6115, 0.1637, 0.3491], ["O", 0.93, 0.7436, 0.8954], ["B", 0.3877, 0.1027, 0.8061], ["B", 0.3602, 0.5014, 0.3863], ["O", 0.6846, 0.4109, 0.74], ["B", 0.3466, 0.6043, 0.2485], ["O", 0.7714, 0.1445, 0.5307], ["Ta", 0.8531, 0.7302, 0.4184], ["B", 0.619, 0.562, 0.4873], ["B", 0.5954, 0.1284, 0.8507], ["O", 0.9502, 0.2013, 0.6214], ["O", 0.6066, 0.0436, 0.2588], ["O", 0.181, 0.2699, 0.4572], ["Ta", 0.4653, 0.795, 0.4077], ["O", 0.0659, 0.5648, 0.6515], ["O", 0.5132, 0.9183, 0.4599], ["Ta", 0.7782, 0.8451, 0.6503], ["O", 0.6646, 0.5186, 0.2661], ["O", 0.3651, 0.6614, 0.717], ["O", 0.293, 0.2609, 0.5282], ["O", 0.9044, 0.2284, 0.2454], ["B", 0.7653, 0.4768, 0.2649], ["O", 0.6183, 0.5632, 0.7799], ["Ta", 0.4938, 0.4556, 0.2995], ["B", 0.7859, 0.1952, 0.9026], ["O", 0.5727, 0.4256, 0.6428], ["B", 0.0208, 0.9392, 0.4684], ["B", 0.7972, 0.3873, 0.7338], ["O", 0.3626, 0.598, 0.4193], ["O", 0.2244, 0.2223, 0.6502], ["O", 0.2464, 0.597, 0.2794], ["O", 0.9022, 0.5812, 0.2681], ["O", 0.1095, 0.5795, 0.7526], ["O", 0.8273, 0.0296, 0.7007], ["O", 0.167, 0.7734, 0.2125], ["O", 0.2496, 0.3698, 0.3795], ["B", 0.2758, 0.8495, 0.33], ["B", 0.5122, 0.1365, 0.6356], ["O", 0.44, 0.1315, 0.5946], ["Ta", 0.773, 0.1182, 0.5995], ["O", 0.6232, 0.8404, 0.7722], ["O", 0.0333, 0.466, 0.2203], ["O", 0.9737, 0.9599, 0.6483], ["B", 0.0066, 0.8013, 0.8537], ["B", 0.7127, 0.5206, 0.7714], ["O", 0.4558, 0.4581, 0.5739], ["O", 0.8146, 0.0761, 0.3293], ["O", 0.7109, 0.5886, 0.5232], ["B", 0.4071, 0.3955, 0.53], ["O", 0.1147, 0.4823, 0.8424], ["O", 0.7007, 0.2839, 0.4425], ["Ta", 0.7407, 0.3673, 0.3802], ["O", 0.6945, 0.9257, 0.6078], ["O", 0.0091, 0.92, 0.8364], ["O", 0.8523, 0.5044, 0.611], ["O", 0.9079, 0.0917, 0.7971], ["O", 0.8597, 0.3674, 0.7732], ["B", 0.5033, 0.0922, 0.7238], ["O", 0.3564, 0.4605, 0.9], ["O", 0.348, 0.1282, 0.3943], ["O", 0.6603, 0.1765, 0.8973], ["O", 0.0444, 0.1489, 0.3875], ["Ta", 0.2509, 0.4318, 0.8404], ["Ta", 0.7604, 0.19, 0.291], ["O", 0.8494, 0.5645, 0.3947], ["B", 0.1577, 0.2607, 0.4086], ["Ta", 0.8511, 0.0096, 0.3866], ["O", 0.5081, 0.1105, 0.514], ["O", 0.4785, 0.4623, 0.4878], ["H", 0.1166, 0.2284, 0.2147], ["H", 0.4517, 0.6913, 0.1882], ["H", 0.5066, 0.9943, 0.2648], ["H", 0.2423, 0.7903, 0.1899], ["H", 0.9143, 0.6486, 0.8994], ["H", 0.033, 0.2043, 0.888], ["H", 0.9505, 0.4497, 0.8944], ["H", 0.454, 0.532, 0.9008]]}, "structure_after_r2scan": {"lattice_angstrom": [[10.97, 0.0, 0.0], [-5.485, 9.5, 0.0], [0.0, 0.0, 27.463]], "sites_fractional": [["W", 0.166, 0.644, 0.0564], ["S", 0.8332, 0.3126, 0.0009], ["S", 0.8336, 0.3115, 0.1146], ["W", 0.3331, 0.9789, 0.0567], ["S", 0.999, 0.6443, 0.9997], ["S", 0.0004, 0.6449, 0.114], ["W", 0.1674, 0.1447, 0.0575], ["S", 0.8339, 0.8121, 0.9996], ["S", 0.8339, 0.8114, 0.1142], ["W", 0.3331, 0.4775, 0.0566], ["S", 0.0015, 0.1445, 0.0006], ["S", 0.9997, 0.1442, 0.1143], ["W", 0.5008, 0.812, 0.0566], ["S", 0.1661, 0.4769, 0.9992], ["S", 0.1679, 0.4793, 0.1136], ["W", 0.5001, 0.3116, 0.0574], ["S", 0.1665, 0.9787, 0.9996], ["S", 0.1666, 0.9777, 0.1142], ["W", 0.6679, 0.6451, 0.0568], ["S", 0.3333, 0.3102, 1.0], ["S", 0.3337, 0.3123, 0.1145], ["W", 0.8335, 0.9779, 0.0571], ["S", 0.5007, 0.6448, 0.9996], ["S", 0.5009, 0.6446, 0.1133], ["W", 0.6663, 0.1447, 0.0574], ["S", 0.3335, 0.8119, 0.9995], ["S", 0.3329, 0.8117, 0.1129], ["W", 0.8331, 0.4785, 0.0575], ["S", 0.5001, 0.1456, 0.0001], ["S", 0.4994, 0.1445, 0.1145], ["W", 0.0001, 0.8116, 0.0568], ["S", 0.6667, 0.4778, 0.9999], ["S", 0.6668, 0.4787, 0.1145], ["W", 0.0005, 0.3115, 0.0572], ["S", 0.6675, 0.979, 0.9998], ["S", 0.6666, 0.9777, 0.1143], ["B", 0.9245, 0.492, 0.6483], ["O", 0.7505, 0.7018, 0.6066], ["O", 0.6313, 0.0943, 0.7232], ["Ta", 0.3786, 0.3993, 0.6445], ["Ta", 0.9861, 0.5365, 0.807], ["O", 0.6588, 0.6568, 0.4445], ["Ta", 0.5107, 0.6344, 0.7486], ["B", 0.5137, 0.1974, 0.5523], ["O", 0.4245, 0.5507, 0.259], ["O", 0.0134, 0.8243, 0.4582], ["Ta", 0.1792, 0.525, 0.6942], ["O", 0.666, 0.7263, 0.6974], ["Ta", 0.6899, 0.5085, 0.5878], ["O", 0.342, 0.9878, 0.3077], ["O", 0.4685, 0.5578, 0.356], ["O", 0.7723, 0.0986, 0.4303], ["Ta", 0.0423, 0.1387, 0.6812], ["O", 0.4237, 0.4597, 0.7082], ["O", 0.0868, 0.0726, 0.7352], ["O", 0.8661, 0.3553, 0.3475], ["O", 0.4209, 0.7342, 0.2141], ["O", 0.7269, 0.3618, 0.2704], ["O", 0.6565, 0.074, 0.82], ["O", 0.8565, 0.846, 0.3668], ["O", 0.1441, 0.7597, 0.32], ["O", 0.9039, 0.2053, 0.9094], ["O", 0.8518, 0.3987, 0.6846], ["O", 0.4512, 0.1074, 0.679], ["O", 0.2232, 0.3016, 0.788], ["O", 0.1333, 0.3183, 0.216], ["O", 0.6279, 0.8606, 0.3811], ["O", 0.0756, 0.7306, 0.8287], ["O", 0.1198, 0.0566, 0.4928], ["O", 0.2864, 0.4997, 0.6361], ["O", 0.0894, 0.3267, 0.7034], ["B", 0.1954, 0.2004, 0.4917], ["Ta", 0.1105, 0.6559, 0.2593], ["O", 0.1162, 0.2125, 0.8677], ["O", 0.5774, 0.3868, 0.3548], ["Ta", 0.0952, 0.0985, 0.8066], ["O", 0.381, 0.2802, 0.2914], ["O", 0.8432, 0.5838, 0.787], ["O", 0.6509, 0.1737, 0.6271], ["O", 0.8895, 0.4646, 0.8705], ["Ta", 0.4267, 0.1712, 0.3377], ["O", 0.4185, 0.058, 0.7614], ["O", 0.6142, 0.3334, 0.5486], ["Ta", 0.7336, 0.0277, 0.7643], ["B", 0.0344, 0.3518, 0.2291], ["O", 0.479, 0.1316, 0.8446], ["O", 0.2695, 0.0977, 0.8121], ["Ta", 0.6487, 0.1156, 0.4781], ["O", 0.8879, 0.9386, 0.4533], ["O", 0.3489, 0.8432, 0.3697], ["O", 0.3969, 0.5799, 0.8064], ["O", 0.6066, 0.1759, 0.35], ["O", 0.9222, 0.7335, 0.89], ["B", 0.3888, 0.0954, 0.805], ["B", 0.3541, 0.5086, 0.3865], ["O", 0.6805, 0.4016, 0.7369], ["B", 0.372, 0.6406, 0.2517], ["O", 0.7649, 0.1431, 0.5314], ["Ta", 0.8437, 0.7384, 0.4203], ["B", 0.6141, 0.5712, 0.4864], ["B", 0.5952, 0.1221, 0.8506], ["O", 0.9484, 0.2019, 0.6203], ["O", 0.6089, 0.0679, 0.2584], ["O", 0.1815, 0.2796, 0.4562], ["Ta", 0.4603, 0.8008, 0.4088], ["O", 0.0688, 0.5639, 0.6488], ["O", 0.5144, 0.9186, 0.4626], ["Ta", 0.7761, 0.8453, 0.6493], ["O", 0.6824, 0.5516, 0.2738], ["O", 0.3672, 0.6588, 0.714], ["O", 0.2895, 0.2695, 0.5282], ["O", 0.907, 0.2542, 0.2484], ["B", 0.7767, 0.5026, 0.2683], ["O", 0.6185, 0.5582, 0.7771], ["Ta", 0.5008, 0.4722, 0.301], ["B", 0.7856, 0.1869, 0.902], ["O", 0.5752, 0.4219, 0.6406], ["B", 0.0124, 0.948, 0.4695], ["B", 0.7945, 0.3804, 0.7307], ["O", 0.3539, 0.603, 0.4194], ["O", 0.2236, 0.2176, 0.6478], ["O", 0.2751, 0.6421, 0.2821], ["O", 0.9153, 0.6002, 0.2636], ["O", 0.1094, 0.5696, 0.7499], ["O", 0.8263, 0.026, 0.6985], ["O", 0.1863, 0.7976, 0.2137], ["O", 0.2433, 0.377, 0.3781], ["B", 0.2752, 0.8618, 0.3321], ["B", 0.5119, 0.1424, 0.6351], ["O", 0.4387, 0.1407, 0.5946], ["Ta", 0.7695, 0.1169, 0.6005], ["O", 0.6223, 0.8381, 0.7706], ["O", 0.0644, 0.4879, 0.2247], ["O", 0.9719, 0.9567, 0.6453], ["B", 0.0036, 0.7913, 0.8494], ["B", 0.711, 0.5133, 0.7676], ["O", 0.4596, 0.4638, 0.5732], ["O", 0.8102, 0.0868, 0.3289], ["O", 0.7114, 0.5909, 0.5194], ["B", 0.406, 0.4027, 0.5296], ["O", 0.1113, 0.4731, 0.8396], ["O", 0.6939, 0.2883, 0.4449], ["Ta", 0.7328, 0.3722, 0.383], ["O", 0.6892, 0.9241, 0.6075], ["O", 0.0109, 0.9121, 0.8314], ["O", 0.8543, 0.5082, 0.609], ["O", 0.909, 0.0865, 0.794], ["O", 0.8556, 0.3568, 0.7699], ["B", 0.5049, 0.0892, 0.7226], ["O", 0.3543, 0.4537, 0.898], ["O", 0.3324, 0.1373, 0.3913], ["O", 0.6588, 0.1657, 0.8972], ["O", 0.0385, 0.1555, 0.3877], ["Ta", 0.2483, 0.4235, 0.8386], ["Ta", 0.7605, 0.208, 0.293], ["O", 0.8357, 0.5701, 0.3973], ["B", 0.1534, 0.2678, 0.4077], ["Ta", 0.8436, 0.0181, 0.3864], ["O", 0.4966, 0.1101, 0.5134], ["O", 0.4739, 0.4703, 0.4872], ["H", 0.1018, 0.2195, 0.2197], ["H", 0.483, 0.7222, 0.1921], ["H", 0.5089, 0.0047, 0.2606], ["H", 0.2523, 0.8098, 0.1875], ["H", 0.9061, 0.6385, 0.8945], ["H", 0.0324, 0.198, 0.8863], ["H", 0.9444, 0.4402, 0.8915], ["H", 0.451, 0.528, 0.8993]]}, "definitions": "The barrier for holes is the channel's valence edge less the insulator's, and that for electrons is the insulator's conduction edge less the channel's. By our own rule, the glass's valence edge passes over one filled level for every 20 anions, which in oxides usually puts it 0.2 to 0.7 eV under the highest, and with nitrogen can put it further. Its conduction edge passes over up to as many empty levels that are spread over fewer than ten atoms.", "run_times": ["r²SCAN and HSE06 on the channel in our DFT code, 2 runs (3 to 12 atoms): 22 to 28 s each on 16 vCPUs (AMD EPYC, Intel Xeon).", "melt, quench and vibrations of the glass with PET-MAD, 6 runs (108 atoms): 2,777 to 2,928 s each on 4 vCPUs (AMD EPYC).", "r²SCAN relaxation of the glass in our DFT code, 6 runs (108 atoms): 196 to 463 s each on 16 vCPUs (AMD EPYC).", "levels of the glass in our DFT code, once with HSE06 and twice with dielectric-dependent PBE0, 6 runs (108 atoms): 207 to 938 s each on 16 vCPUs (AMD EPYC).", "melt and quench of the film with PET-MAD, 16 runs (132 atoms): 1,993 to 2,353 s each on 4 vCPUs (AMD EPYC).", "relaxation of the sheet on the film with PET-MAD and D3, 16 runs (168 atoms): 502 to 789 s each on 4 vCPUs (AMD EPYC).", "r²SCAN+rVV10 relaxation of the stack in our DFT code, 16 runs (168 atoms): 70 to 147 s each on 16 vCPUs (AMD EPYC, Intel Xeon)."]}